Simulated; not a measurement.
{"step": "cyclo[CH(SiH2)CHCHCHCH]* → (Cp)* + SiH2*", "abbreviations": {"Cp": "cyclopentadienyl, C5H5"}, "face": "ScSi(010)", "about": "Part of a network of reactions for the thermal atomic layer deposition of ScSi on itself. The slab was cut from the crystal at rev-vdW-DF2's lattice (a = 3.975, b = 9.870, c = 3.658 Å), and is 7.6 Å thick, with its lowest 50% of atoms held and Sc and Si outermost. In rev-vdW-DF2 it had the lowest surface energy of 26 endings of 9 low-index faces that aren't polar, each in its smallest cell, at chemical potentials midway between those of the film's equilibria with its two neighbouring solids. In rev-vdW-DF2's tests of this slab with Cl, CO and an adatom, a finer k-mesh than the energies' moved an energy of adsorption by up to 0.01 eV (0.6%), a wider cell (where the site was the same) by 0.007 eV (0.3%), and more held layers by 0.02 eV (1.1%), where the percentages are of those energies' mean size. Its low work function can bring the program's warning of density in the vacuum, but 7.5 Å more vacuum moved the energies of HN(CH₃)₂, CH₃ and Br by at most 0.001 eV (0.1% of their binding).", "method": "Plane-wave PAW DFT in our DFT code. rev-vdW-DF2 made the structures and vibrations, from starts that learned potentials proposed, and r²SCAN+rVV10, optB88-vdW and RPBE are single points on those structures. optB88-vdW is close kin to rev-vdW-DF2, so their agreement shows little, and RPBE has no dispersion, so it binds large fragments too weakly. A star marks what is adsorbed. Each fragment is alone in its cell on a clean face, where a film that grows is crowded and rough. Energies are electronic, with no zero-point energy unless they say so. The slab is Sc32Si32, with its lowest 32 atoms held, in a cell of 1.16 nm² by 25 Å, with a dipole correction. Its k-mesh is 2×2 shifted for structures and 3×3 for energies, which are extrapolated from a Gaussian smearing of 0.2 eV. Each energy had a search for lower electronic states. rev-vdW-DF2's also tested for a magnet, and the other methods have spin only where it found one. Wavenumbers are with the slab held still, so by the reduced mass the stretch of a bond to one of its atoms is too low, by up to about half where that atom is much the lighter. Reactants and products are each at their lowest found, and apart, from runs that aren't among those timed here. Atoms count as bonded within 1.22 times the sum of their covalent radii plus 0.1 Å, and hollows of different stacking aren't told apart.", "search": "The learned potential PET-MAD began 18 scans and 40 guesses with the bonds half made, and refined the lowest, which it also tried at 24 other places. Another learned potential climbed from 32 copies of the lowest tops. DFT tried 3 of the lowest paths, and a lower one may exist. Moves between sites and conformers are taken to be faster than the step. One calculator jumped between all these structures, which is the likely cause of any warning on its trajectory's energy.", "known_errors": ["Against 15 barriers of small molecules on Ru, Rh, Ir and NiAl, derived from measurements (three are those of functionals that match molecular beams, one of them RPBE), the mean absolute error was 0.41 eV (46% of the mean size) in rev-vdW-DF2, 0.50 (55%) in r²SCAN+rVV10, 0.35 (39%) in optB88-vdW and 0.16 (18%) in RPBE. On average rev-vdW-DF2 put the 7 from the gas 0.56 eV (77%) too low, the 5 splittings on the surface 0.29 eV (31%) too low and the 3 recombinations 0.28 eV (22%) too high. In rev-vdW-DF2, 29 differences between them of over 0.2 eV (0.87 on average) were 58% off, and 86% had the right sign. So rev-vdW-DF2 missed our pass mark (0.2 eV and 25%, with differences under 50% off and 85% right in sign). RPBE met it. Trends between faces are barely tested. No measured case had a halogen, a precursor or a large ligand, or was on Mo or a silicide.", "A random 162 steps were searched again on PET-MAD alone, about three times as hard and from another seed. In rev-vdW-DF2 its top was over 0.1 eV lower (about 14% of a typical barrier) in 24, and that much higher in 11. Only 10 of the lower ones were converged saddles that lead to the products, and those were at most 0.5 eV lower.", "As a test of the program alone, VASP made r²SCAN+rVV10 single points on the same structures for 1099 steps of smaller fragments without spin. Its barriers differed from our DFT code's by a mean 0.004 eV (0.6% of their mean size), and by at most 0.03."], "outcome": "The top is a saddle that was converged on DFT's forces, with a negative curvature along its mode. DFT relaxations from its two sides gave the structures before and after it. Those could stop at 0.05 eV/Å, so either may be a shelf and no true minimum.", "top_above_the_reactants_eV": {"rev-vdW-DF2": 0.27, "r²SCAN+rVV10": 0.33, "optB88-vdW": 0.28, "RPBE": 0.27, "range": "0.06 eV, 21% of their mean size (0.06 eV without RPBE)"}, "reaction_energy_eV": {"rev-vdW-DF2": -0.85, "r²SCAN+rVV10": -0.9, "optB88-vdW": -0.79, "RPBE": -0.93, "range": "0.14 eV, 16% of their mean size (0.11 eV without RPBE)", "signs": "agree"}, "rates": {"about": "By transition-state theory, at kT/h over the highest in free energy of the top and the two sides, with no tunnelling, diffusion or count of equivalent paths. Where two fragments meet, a constant is per site, and is to be multiplied by both coverages. The adsorbate's atoms vibrate harmonically on a rigid slab, with imaginary modes and those under 50 cm⁻¹ raised to that, which understates the entropy of what is loosely bound.", "°C": [200, 300, 400], "forward": {"rev-vdW-DF2_zero_point_change_to_the_top_eV": -0.03, "rev-vdW-DF2_prefactor_over_the_top_at_300_°C_per_s": "6.9e+12", "log10_rate_constant_per_s": {"rev-vdW-DF2": [10.2, 10.7, 11.0], "r²SCAN+rVV10": [9.6, 10.2, 10.6], "optB88-vdW": [10.1, 10.6, 11.0], "RPBE": [10.2, 10.7, 11.0], "range": [0.6, 0.5, 0.4], "range_without_RPBE": [0.6, 0.5, 0.4]}}, "backward": {"rev-vdW-DF2_zero_point_change_to_the_top_eV": 0.04, "rev-vdW-DF2_prefactor_over_the_top_at_300_°C_per_s": "6.5e+12", "log10_rate_constant_per_s": {"rev-vdW-DF2": [0.3, 2.5, 4.0], "r²SCAN+rVV10": [-0.8, 1.6, 3.3], "optB88-vdW": [0.9, 3.0, 4.5], "RPBE": [-0.4, 1.9, 3.5], "range": [1.7, 1.4, 1.2], "range_without_RPBE": [1.7, 1.4, 1.2]}}}, "in_rev-vdW-DF2": {"apart": {"cyclo[CH(SiH2)CHCHCHCH]*": "Si to 2 Sc; H to 1 Sc; C to 1 Sc (×2)", "(Cp)*": "C to 1 Sc (×5)", "SiH2*": "Si to 4 Sc and 1 Si; H to 2 Sc (×2)"}, "along_the_path": {"before": {"eV_against_the_top_on_the_structures_mesh": -0.28, "parting_Si1–C4_Å": 2.0, "bonded": "Si to 2 Sc; H to 1 Sc; C to 1 Sc (×2)"}, "top": {"eV_against_the_top_on_the_structures_mesh": 0.0, "parting_Si1–C4_Å": 2.52, "bonded": "Si to 2 Sc; H to 1 Sc; C to 1 Sc (×2)"}, "after": {"eV_against_the_top_on_the_structures_mesh": -0.86, "parting_Si1–C4_Å": 4.03, "bonded": "Si to 4 Sc and 1 Si; H to 1 Sc; C to 1 Sc (×2)"}}, "at_the_top": {"bonds_to_the_slab_Å": {"Si1–Sc(s)": [2.66, 2.88], "H2–Sc(s)": [2.05], "C8–Sc(s)": [2.55], "C10–Sc(s)": [2.55]}, "own_bonds_Å": {"Si1–H2": 1.57, "Si1–H3": 1.52, "C4–C6": 1.43, "C6–C8": 1.4, "C8–C10": 1.45, "C4–C12": 1.43, "C10–C12": 1.4}, "bader_charge_e": -1.0, "bader_charges_e": {"Si1": 1.02, "C4": -0.17, "C6": -0.07, "C8": -0.21, "C10": -0.21, "C12": -0.07}, "work_function_eV": {"clean": 2.93, "with_it": 3.38}, "d_band_centre_of_the_bonded_atoms_when_clean_eV": 1.38, "largest_move_of_a_slab_atom_Å": 0.16, "wavenumbers_cm-1": "180i 71 72 92 129 168 193 227 233 436 550 581 593 663 705 710 752 800 802 850 863 970 994 1030 1031 1097 1151 1222 1329 1341 1402 1414 1746 1986 2987 3001 3044 3114 3117", "structure_Å": "Si1 0.00 0.00 2.04; H2 -0.96 -1.23 2.00; H3 -0.70 0.55 3.27; C4 1.56 -1.57 3.25; H5 0.96 -1.01 3.98; C6 2.93 -1.29 2.96; H7 3.43 -0.35 3.14; C8 3.52 -2.46 2.46; H9 4.60 -2.65 2.36; C10 2.52 -3.50 2.46; H11 2.74 -4.58 2.37; C12 1.33 -2.95 2.95; H13 0.40 -3.49 3.13; Sc(s) 1.39 1.01 0.01; Sc(s) -1.12 -1.71 0.01; Sc(s) 4.20 -1.72 0.12; Sc(s) 1.83 -4.29 0.12"}}, "run_times": ["a search for a fragment's poses with the learned potential PET-MAD (77 atoms): 550 s on 16 vCPUs (AMD EPYC).", "a search for a step's saddles with the learned potential PET-MAD (77 atoms): 1,320 s on 16 vCPUs (Intel Xeon).", "rev-vdW-DF2 search for a saddle and its ends in our DFT code, with the learned potential PET-MAD choosing the steps (77 atoms): 1,579 s on 16 vCPUs (AMD EPYC).", "rev-vdW-DF2 relaxation of a slab in our DFT code (64 atoms): 66 s on 16 vCPUs (Intel Xeon).", "rev-vdW-DF2 single point on a slab in our DFT code, with a search for lower electronic states, 3 runs (64 to 77 atoms): 26 to 251 s each on 16 vCPUs (AMD EPYC, Intel Xeon).", "r²SCAN+rVV10 single point on a slab in our DFT code, with a search for lower electronic states, 2 runs (64 to 77 atoms): 99 to 235 s each on 16 vCPUs (AMD EPYC).", "optB88-vdW single point on a slab in our DFT code, with a search for lower electronic states, 2 runs (64 to 77 atoms): 34 to 386 s each on 16 vCPUs (AMD EPYC, Intel Xeon).", "RPBE single point on a slab in our DFT code, with a search for lower electronic states, 2 runs (64 to 77 atoms): 48 to 52 s each on 16 vCPUs (AMD EPYC, Intel Xeon).", "searches for saddles and their ends with a learned potential, and not DFT (77 atoms): 25 s on one shared H100.", "rev-vdW-DF2 force constants of an adsorbate by finite differences in our DFT code, 3 runs (77 atoms): 272 to 467 s each on 16 vCPUs (AMD EPYC)."]}